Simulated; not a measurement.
{"formula": "MnRuAs6", "space_group": "C2/m", "property": "Bader charges", "method": {"name": "r²SCAN, with Bader's analysis of the density", "program": "our DFT code", "known_error": "In our tests on over 100 crystals, our DFT code's and VASP's mean charges of an element differed by 0.01 e in the median, and by about 0.3 e at most, in perchlorates, where our DFT code's match a calculation with all the electrons."}, "notes": ["Sites are numbered by element in the order of the structure's list, and are given only where an element's atoms differ by 0.05 e or more.", "A Bader charge is not an oxidation state: in a salt it's usually smaller, and in an alloy it also counts how the atoms share the space.", "Our own script averages the atoms' charges, and gives any maximum of the density on a bond between two like atoms of a non-metal or metalloid to those atoms.", "Electrons between the atoms, as in an electride, count as an atom's unless the density has a maximum there.", "The remaining notes are on the crystal's structure and ground state.", "r²SCAN can give a metal moments that are too large, or that the real one lacks, and can choose the wrong order."], "caution": "The crystal's structure or ground state is in some doubt; see the notes after the results.", "values": {"mean_charges_e": {"Mn": 0.86, "Ru": 0.02, "As": -0.15}, "charges_of_unlike_sites_e": {"As1": -0.34, "As2": 0.04, "As3": -0.15, "As4": -0.15}, "mean_basin_volumes_Å3": {"Mn": 12.0, "Ru": 16.9, "As": 21.2}}, "structure": {"cell": {"a": 12.097, "b": 8.551, "c": 8.574, "beta": 134.88}, "sites": [["Mn", "4e", 0.25, 0.25, 0], ["Ru", "4f", 0.25, 0.25, 0.5], ["As", "4i", 0.1428, 0, 0.7867], ["As", "4i", 0.1594, 0, 0.5145], ["As", "8j", 0.0049, 0.355, 0.355], ["As", "8j", 0.1444, 0.1503, 0.15]], "relaxed_in": "r²SCAN", "starting_structure": "a calculated one from the Alexandria database"}, "ground_state": {"method": "r²SCAN", "program": "our DFT code", "energy_above_hull_meV_per_atom": 21, "magnetic_order": "ferromagnetic", "kind_of_order_is_decided_in_this_method": false}, "notes_on_the_results": {"notes": ["The remaining notes are on the crystal's structure and ground state.", "The magnetic order is undecided, since the lowest states are too close to rank with confidence."]}, "run_times": {"this_property": ["Our DFT code, r²SCAN single point with Bader charges (16 atoms, 256 k-points, spin-polarised): 74 s on 16 vCPUs (AMD EPYC)."]}}